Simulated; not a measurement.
{"formula": "In3GaAs4", "space_group": "P-43m", "property": "point defect", "of": {"defect": "Mg on In's site"}, "method": {"name": "r²SCAN+rVV10 supercell at one k-point, searched from several starting structures in PBEsol, corrected for its size, and set against HSE06's band edges", "program": "VASP 6.6.1, with our DFT code for the band edges and the permittivity, and pydefect 0.10.1 for the correction", "known_error": "Twenty-four acceptors' levels were 0.26 eV from measured ones on average, and mostly too deep; formation energies were 0.5 eV off for Schottky and Frenkel pairs, nearly all in halides, and a like calculation of neutral oxygen vacancies was 0.8 eV off."}, "notes": ["Only the nearest neighbours are listed, so longer bonds may be left out."], "caution": "Some of these results are doubtful; see the notes after them.", "structure": {"cell": {"a": 5.973}, "sites": [["In", "3c", 0, 0.5, 0.5], ["Ga", "1a", 0, 0, 0], ["As", "4e", 0.2395, 0.2395, 0.2395]], "relaxed_in": "r²SCAN+rVV10", "starting_structure": "an ordered model of a disordered alloy, made by putting other elements into a structure from the Materials Project or the Crystallography Open Database and relaxing it with the learned potential PET-OMat"}, "values": {"host_band_gap_eV": 0.58, "stable_charges": [0, -1], "transition_levels": [{"charges": "0/-1", "above_valence_band_eV": 0.03, "below_conduction_band_eV": 0.55, "kind": "shallow acceptor"}], "formation_energy_with_fermi_level_at_valence_band_top_eV": {"0": 0.83, "-1": 0.85}, "formation_energy_with_fermi_level_in_mid_gap_eV": 0.56, "growth_for_these_energies": {"favours_the_defect": "most", "chemical_potentials_from_elements_at_0_K_eV": {"Mg": -1.26, "In": -0.66}, "in_equilibrium_with": ["the phases into which the crystal would decompose, in its place", "solid GaAs from the Materials Project", "solid Mg₃As₂ from the Materials Project", "solid MgAs₄ from the Materials Project"]}}, "ground_state": {"method": "r²SCAN+rVV10", "program": "our DFT code", "energy_above_hull_meV_per_atom": 15, "magnetic_order": "none"}, "notes_on_the_results": {"notes": ["Charges from +1 to −1 were calculated, in a supercell of 48 atoms whose images lie 10.3 Å apart. There, at one mean-value k-point, away from Γ, VASP relaxed seven defect structures with PBEsol, and then, with r²SCAN+rVV10, the best at each charge that the defect held. A relaxation stops, often at its first step in the second functional, once it is predicted to gain under 4 meV more in the first or 8 meV in the second, and that gain is counted. One that runs out of steps may have up to 50 meV left. The size correction (after Kumagai and Oba) uses a static permittivity of 14.5, from our DFT code's perturbation theory with r²SCAN. That functional gives this crystal a direct gap of only 0.28 eV, so the permittivity is a rough one, from a coarse k-mesh that avoids the points of high symmetry.", "Aligned by the mean electrostatic potential, HSE06's valence-band top lies 0.14 eV below r²SCAN+rVV10's, and its conduction-band bottom 0.18 eV above r²SCAN+rVV10's, whose gap is 0.26 eV with the supercell's settings. Unless it is said below, a deep level stays put while those edges move, so its depth changes by that edge's shift.", "The level (0/−1) is shallow: no deeper state of its hole was found by a search that began in PBEsol, and a hydrogen-like model with a calculated band mass of 0.42 free-electron masses binds it by roughly 0.027 eV.", "At a charge of −1, it has 4 As at 2.56 Å, where In had 4 As at 2.62 Å.", "These energies put the crystal 15 meV per atom above its competing phases of other formulas, which is within the functional's error, so it is taken as level with them, which narrows the chemical potentials' range or fixes them.", "With the Fermi level at the valence-band top, the formation energy is 2.49 eV at a charge of +1. By these runs that charge is never stable, and in a larger cell the defect may not keep it.", "The remaining notes are on the crystal's structure and ground state.", "In r²SCAN+rVV10, a gap as narrow as this crystal's is often half the real one, or less."]}, "run_times": {"this_property": ["Our DFT code, r²SCAN single point, 2 runs (8 atoms): 9 s (54 k-points) and 15 s (256 k-points) on 4 vCPUs (Intel Xeon).", "Our DFT code, r²SCAN single point with band energies, 4 runs (8 atoms): from 9 s (5×5×5 k-mesh, bands at 4 k-points) to 16 s (108 k-points, bands at 51 k-points) on 4 vCPUs, summing to 47 s.", "Our DFT code, HSE06 single point with band energies, 2 runs (8 atoms, 5×5×5 k-mesh): 37 s (bands at 1 k-point) and 44 s (bands at 3 k-points) on 16 vCPUs (AMD EPYC).", "Our DFT code, r²SCAN DFPT permittivity and Born charges with their ground state (8 atoms, 54 k-points): 3.3 min on 4 vCPUs (Intel Xeon).", "Our DFT code, r²SCAN DFPT Γ-point phonons with their ground state (8 atoms, 54 k-points): 17 min on 4 vCPUs (Intel Xeon).", "pydefect, finite-size charge corrections, 6 runs: 2 to 3 s each on 4 vCPUs (Intel Xeon), summing to 13 s.", "Its runs, timed or not, include those on the perfect crystal, and any on an element, but not those behind its hull of competing phases."]}}